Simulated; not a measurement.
{"formula": "Ba2AgGa3Al4", "space_group": "P-4m2", "property": "vacancy", "of": {"defect": "Ba vacancy", "charge": 0}, "method": {"name": "r²SCAN supercell, relaxed in a fixed cell", "program": "dft", "known_error": "In 25 pure metals the vacancy's energy was 0.3 eV from the measured one on average and up to 1.1 eV off; no alloy or metallic compound was checked, and of magnetic compounds only two oxides, whose O vacancies were 0.3 and 0.9 eV too high."}, "notes": ["It is in a supercell of 50 atoms that repeats every 10.1 Å.", "In the compound the chemical potential of Ba is at most its element's, and wherever it is lower, the vacancy costs less by as much."], "values": {"formation_energy_with_its_atom_put_in_its_element_eV": 3.34, "the_same_with_no_atom_moved_eV": 3.46, "element_as": "bcc Ba (space group Im-3m)", "change_of_net_moment_muB": 0.0}, "structure": {"cell": {"a": 4.531, "c": 11.118}, "sites": [["Ba", "2g", 0, 0.5, 0.2521], ["Ag", "1a", 0, 0, 0], ["Ga", "1b", 0.5, 0.5, 0], ["Ga", "2g", 0, 0.5, 0.6317], ["Al", "1c", 0.5, 0.5, 0.5], ["Al", "1d", 0, 0, 0.5], ["Al", "2g", 0, 0.5, 0.8745]], "relaxed_in": "r²SCAN", "starting_structure": "a calculated one from the Alexandria database"}, "ground_state": {"method": "r²SCAN", "program": "dft", "energy_above_hull_meV_per_atom": 30, "magnetic_order": "none"}, "notes_on_the_results": {"notes": ["Relaxing moves the nearest atoms: 6 Ga by 0.03 Å inwards; 8 Al by 0.09 Å inwards on average; 2 Ag by 0.02 Å inwards.", "A learned potential (PET-OMat) gave DFT its first guess, and found no other low minimum by pushing the atoms around this vacancy."]}, "run_times": {"this_property": ["The learned potential PET-OMat, relaxations of a supercell with a vacancy (49 atoms, 1 defect position): 38 s on 16 vCPUs (AMD EPYC).", "r²SCAN relaxation in a fixed cell, 2 runs (18 k-points, 4 steps): 42 s (49 atoms) and 46 s (50 atoms) on 16 vCPUs (Intel Xeon).", "r²SCAN single point, 4 runs (49 atoms): from 35 s (18 k-points) to 5.0 min (144 k-points) on 16 vCPUs, summing to 8.0 min.", "r²SCAN single point, 2 runs (10 atoms): 21 s (90 k-points) and 2.3 min (720 k-points) on 4 vCPUs (Intel Xeon).", "Together these used 2.9 vCPU-hours.", "Its runs, timed or not, include those on the perfect crystal, but not any shared ones behind its element's energy."]}}